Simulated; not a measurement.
{"formula": "Ca4SeS3", "space_group": "P2/c", "property": "spin–orbit splittings at the band edges", "method": {"name": "r²SCAN with spin–orbit coupling", "program": "dft", "known_error": "In our tests on 11 semiconductors with no atom heavier than tellurium, r²SCAN's split-off energies were typically 5% under the measured ones (in Carrier and Wei, arXiv:cond-mat/0403409), while its gaps are usually too narrow, and its spin splittings have had only one test against measurement (Sakano et al., arXiv:1205.3005)."}, "notes": ["The bands, and so the gap, were made self-consistent with spin–orbit coupling, with no atom moved.", "The crystal has an inversion, which with time reversal keeps every level twofold, so no band's spins are split.", "The remaining notes are on the crystal's structure and ground state.", "The gap in r²SCAN is typically 20 to 30% too narrow, by our tests."], "structure": {"cell": {"a": 7.05, "b": 8.143, "c": 7.049, "beta": 109.48}, "sites": [["Ca", "4g", 0.2513, 0.121, 0.0043], ["Ca", "4g", 0.2573, 0.3709, 0.4987], ["Se", "2e", 0, 0.6257, 0.25], ["S", "2e", 0, 0.1239, 0.25], ["S", "2f", 0.5, 0.3738, 0.25], ["S", "2f", 0.5, 0.8761, 0.25]], "relaxed_in": "r²SCAN", "starting_structure": "a calculated one from the Alexandria database"}, "values": {"r²SCAN_gap_without_the_coupling_eV": 2.68, "r²SCAN_gap_with_the_coupling_eV": 2.62, "valence_top_at": "Γ", "conduction_bottom_at": "Γ", "valence_split_off_energy_eV": 0.19, "valence_spin_splitting_meV": 0, "valence_spin_splitting_coefficient_α_eV_Å": 0, "conduction_spin_splitting_meV": 0, "conduction_spin_splitting_coefficient_α_eV_Å": 0}, "ground_state": {"method": "r²SCAN", "program": "dft", "energy_above_hull_meV_per_atom": 7, "magnetic_order": "none"}, "notes_on_the_results": {"notes": ["Without the coupling, the valence edge at Γ has three levels within 31 meV. With it, the second pair of levels there lies 23 meV lower than the first, and the third 208 meV lower. That fits one threefold level which the crystal field has split, with a split-off energy of 195 meV, though the levels' orbitals weren't examined.", "Without the coupling, the conduction edge isn't a threefold level that lies clear of the other bands, so it gets no split-off energy."]}, "run_times": {"this_property": ["r²SCAN+SOC single point with band energies (16 atoms, 36 k-points, with a search for the band edges over many further k-points): 26 s on 16 vCPUs (AMD EPYC)."]}}